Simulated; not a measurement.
{"material": "amorphous SiO₂/largely crystalline HfO₂ with an oxide layer of 75% Sc and 25% Mg", "family": "dipole layers between amorphous silica and largely crystalline hafnia", "design": {"dopant": "Mg", "codopant": "Sc", "share": 75}, "added_cations_1e14_per_cm2": {"Mg": 1.81, "Sc": 5.44}, "method": "Learned potentials made this structure. NEP89 quenched the two films, and PET-MAD relaxed them, and then, with every mass set to 25 u, melted the middle of the stack at 5000 K, held it at 3200 K for 4.5 ps, cooled it to 1400 K in 9 ps and then to 100 K, and relaxed it. r²SCAN at 500 eV (PAW, Γ point, dipole correction) then relaxed it for up to 12 steps, towards 0.12 eV/Å. Atoms tagged 0 stayed where the potentials put them, and those tagged 2 moved as one body. The undoped stacks' and crystalline oxides' values were calculated beforehand in the DFT code, with the same PAW files. A threshold shift is the vacuum step of a blank, which is the same stack with a layer of HfO₂, less this stack's.", "check_against_measurements": "This method missed its check: for six elements, differences between mean shifts were 0.32 V off, where 0.25 was allowed and predicting no change gives 0.44. That supports a large change's direction, and not its size. The other quantities are unchecked. Measured with Sc alone, in other stacks: −0.05 V for a whole film of its oxide, with fixed charge taken out (Adachi et al., ECS Transactions 11(4), 157, 2007).", "limits": "There is no silicon channel, gate metal or fixed charge, and the layer was put at the interface by hand. The potentials have no explicit long-range electrostatics. PET-MAD's energies favour large dipoles more than r²SCAN's do, so it probably exaggerates differences between layers. The slab's free faces can set its gap. The melt's height is fixed by an assumed volume for each oxide, which the added thickness mostly repeats.", "note": "This is one small glass. Its step scatters from glass to glass by 0.6 to 1.2 V, depending on the layer, so only the mean of many is a prediction. A state's shares are as the DFT code divides it among the atoms, and another division would give other shares.", "zero_of_the_shifts": "The blank only adds HfO₂ to HfO₂, which should shift nothing, yet its vacuum step lies 0.26 ± 0.05 V from that of the stack with no layer, for an unknown cause. So the zero of these shifts is unsure by about that much, and those from the blank were mostly more negative than the measured ones. This layer's mean shift is negative from the blank and positive from the stack with no layer, so the calculation doesn't show which way it moves a threshold.", "threshold_shift_of_all_cells_V": {"mean": -0.183, "standard_error": 0.07, "cells": 128, "mean_from_the_stack_with_no_layer": 0.082}, "r2SCAN": {"vacuum_step_hafnia_less_silica_eV": -1.732, "slab_gap_eV": 3.647, "highest_filled_state_shares": {"O": 0.95, "Si": 0.03, "Hf": 0.0, "Sc": 0.0, "Mg": 0.02}, "lowest_empty_state_shares": {"O": 0.34, "Si": 0.0, "Hf": 0.37, "Sc": 0.29, "Mg": 0.0}, "threshold_shift_V": 0.764, "largest_force_left_eV_per_angstrom": 0.104, "dopants": {"Mg": {"effective_coordination_number": 3.56, "oxygen_bond_angstrom": 1.962, "share_of_its_oxygens_on_Si": 1.0, "share_of_its_oxygens_on_Hf": 0.0}, "Sc": {"effective_coordination_number": 4.78, "oxygen_bond_angstrom": 2.079, "share_of_its_oxygens_on_Si": 0.5, "share_of_its_oxygens_on_Hf": 0.64}}, "Si_O_Si_bridges": 40, "oxygens_on_one_Si": 17, "O_O_bonds": 0}, "structure_from_the_learned_potentials": {"cell_angstrom": [10.5, 10.5, 29.0], "elements": "O O O Si O O Si O O Si Si Si O O Si Si O Si O Si O Si Si Si O O Si O Si O O O Si Si O O Si O O Si O O Si O O O O O O O O O O Si O Si Si O O Si O O O O O O O O Si O O O O Hf Hf O O O O O O O O Hf Hf O O Hf O O O Hf O O O O Hf Hf O O O O Hf O Hf O O O Hf O Hf Hf O O O O O Hf Hf Hf O O O Hf Hf O O Hf O Hf O O O Hf O Hf O O O O Hf O Hf O Sc Sc O Sc O Sc O Mg O O O Sc O O O O Sc Mg O", "tags": "0110111100111100010000100000110111010111101111010000110011100111100010102121122122212112121111111122221112222122121112211221221112222211211222111111111111111111111", "positions_angstrom": [[9.99, 1.163, 5.575], [1.173, 0.178, 9.262], [1.92, 6.905, 13.051], [6.334, 0.602, 7.365], [0.006, 8.403, 9.52], [8.522, 6.022, 14.66], [8.768, 7.356, 13.677], [0.777, 9.688, 11.729], [8.33, 4.993, 8.067], [7.31, 4.896, 9.331], [0.326, 1.572, 9.374], [4.345, 8.653, 10.069], [4.309, 8.151, 17.44], [1.13, 5.571, 10.768], [10.016, 8.405, 7.955], [2.273, 7.023, 7.185], [2.165, 5.665, 6.287], [0.772, 5.932, 12.328], [5.89, 4.426, 8.651], [10.462, 2.546, 6.364], [2.137, 4.033, 8.356], [7.879, 7.685, 6.141], [2.5, 1.569, 14.006], [8.198, 4.75, 6.45], [9.816, 9.944, 7.454], [5.176, 10.099, 6.813], [4.969, 8.501, 7.035], [7.59, 0.715, 6.346], [6.573, 10.35, 10.285], [7.161, 6.328, 10.021], [8.616, 7.689, 7.579], [6.947, 1.241, 11.02], [0.676, 3.885, 14.776], [3.287, 6.803, 14.055], [2.608, 6.528, 8.71], [7.858, 3.683, 10.317], [9.007, 10.452, 6.13], [3.516, 0.906, 15.094], [6.723, 3.735, 13.718], [8.256, 2.214, 10.918], [3.276, 8.464, 14.329], [3.49, 7.952, 6.59], [6.754, 7.461, 11.114], [9.899, 6.764, 12.508], [9.333, 1.338, 10.026], [5.738, 9.6, 15.98], [8.546, 9.016, 5.378], [2.04, 2.919, 14.99], [6.987, 0.029, 8.73], [0.841, 7.789, 7.234], [8.214, 6.169, 5.608], [1.482, 3.083, 6.003], [5.115, 7.636, 11.089], [7.196, 9.657, 15.151], [6.249, 7.796, 6.297], [5.566, 3.624, 7.252], [2.348, 5.178, 9.616], [7.276, 7.413, 17.988], [1.097, 2.314, 10.593], [2.477, 4.132, 6.771], [10.492, 2.224, 7.947], [8.998, 2.22, 12.357], [7.308, 8.981, 10.813], [2.728, 8.755, 10.186], [7.435, 6.882, 12.476], [5.664, 2.043, 7.565], [4.088, 3.887, 6.624], [4.992, 8.235, 8.624], [1.182, 9.337, 10.197], [6.736, 4.058, 6.204], [3.476, 4.536, 10.505], [9.41, 3.754, 6.02], [3.541, 0.498, 21.608], [10.152, 9.145, 16.87], [2.128, 5.755, 22.093], [0.374, 4.636, 16.191], [2.382, 9.329, 19.941], [8.749, 2.256, 23.573], [8.751, 9.252, 23.574], [2.663, 4.107, 17.712], [1.013, 0.505, 21.808], [6.264, 4.006, 21.808], [0.691, 9.256, 23.62], [8.947, 4.277, 19.62], [10.045, 0.504, 23.2], [9.901, 9.149, 18.882], [4.576, 5.722, 18.832], [2.129, 9.255, 22.094], [7.765, 2.264, 16.324], [8.75, 5.756, 23.575], [7.65, 5.772, 20.035], [6.553, 2.5, 17.962], [7.924, 2.424, 19.64], [7.579, 9.177, 19.922], [8.086, 4.334, 17.672], [4.878, 9.338, 19.526], [6.184, 9.118, 18.03], [3.616, 3.981, 19.537], [8.792, 7.499, 21.616], [3.499, 9.252, 23.566], [8.793, 0.5, 21.617], [0.69, 2.256, 23.621], [9.621, 2.677, 16.902], [9.951, 2.786, 14.869], [1.029, 5.521, 18.054], [6.265, 0.507, 21.808], [3.54, 4.002, 21.61], [1.012, 4.005, 21.805], [4.792, 7.505, 23.195], [1.961, 7.229, 17.994], [7.381, 9.256, 22.101], [2.127, 2.256, 22.093], [1.46, 9.41, 15.993], [5.938, 2.255, 23.622], [5.061, 3.375, 16.783], [9.729, 7.087, 17.256], [10.171, 5.938, 19.533], [4.792, 0.504, 23.194], [10.045, 4.004, 23.199], [7.997, 6.076, 16.598], [2.293, 5.625, 19.962], [1.014, 7.504, 21.807], [6.266, 7.506, 21.81], [3.513, 9.511, 16.075], [4.792, 4.004, 23.194], [5.939, 5.754, 23.622], [6.134, 5.912, 15.92], [8.795, 7.502, 19.44], [9.952, 8.374, 14.426], [7.379, 2.256, 22.1], [3.498, 2.253, 23.564], [3.499, 5.756, 23.565], [0.692, 5.754, 23.62], [10.045, 7.504, 23.199], [4.575, 6.185, 13.386], [3.407, 7.562, 19.307], [3.542, 7.5, 21.609], [2.462, 2.222, 19.986], [3.428, 0.551, 17.559], [8.79, 4.003, 21.617], [7.38, 5.756, 22.102], [5.939, 9.257, 23.621], [3.576, 0.469, 19.569], [7.46, 8.281, 14.341], [4.405, 5.501, 16.807], [7.902, 2.31, 14.151], [6.831, 0.544, 18.24], [8.678, 0.327, 19.324], [4.934, 2.387, 19.259], [6.388, 5.59, 13.855], [4.953, 10.147, 10.392], [0.223, 1.185, 12.1], [3.151, 2.041, 12.681], [0.767, 4.607, 13.337], [10.485, 3.561, 18.545], [1.18, 9.039, 13.731], [1.178, 0.656, 13.784], [7.327, 0.433, 14.229], [9.923, 0.844, 17.554], [3.022, 6.029, 15.458], [3.379, 2.387, 16.638], [2.934, 2.835, 11.044], [8.228, 9.523, 16.445]]}, "structure_after_r2SCAN": {"cell_angstrom": [10.5, 10.5, 29.0], "elements": "O O O Si O O Si O O Si Si Si O O Si Si O Si O Si O Si Si Si O O Si O Si O O O Si Si O O Si O O Si O O Si O O O O O O O O O O Si O Si Si O O Si O O O O O O O O Si O O O O Hf Hf O O O O O O O O Hf Hf O O Hf O O O Hf O O O O Hf Hf O O O O Hf O Hf O O O Hf O Hf Hf O O O O O Hf Hf Hf O O O Hf Hf O O Hf O Hf O O O Hf O Hf O O O O Hf O Hf O Sc Sc O Sc O Sc O Mg O O O Sc O O O O Sc Mg O", "tags": "0110111100111100010000100000110111010111101111010000110011100111100010102121122122212112121111111122221112222122121112211221221112222211211222111111111111111111111", "positions_angstrom": [[9.99, 1.163, 5.575], [1.177, 0.174, 9.236], [1.896, 6.953, 12.921], [6.334, 0.602, 7.365], [-0.004, 8.401, 9.518], [8.505, 6.031, 14.569], [8.753, 7.376, 13.605], [0.745, 9.7, 11.69], [8.33, 4.993, 8.067], [7.31, 4.896, 9.331], [0.32, 1.56, 9.356], [4.336, 8.664, 10.057], [4.275, 8.239, 17.31], [1.072, 5.59, 10.676], [10.016, 8.405, 7.955], [2.273, 7.023, 7.185], [2.165, 5.665, 6.287], [0.739, 5.974, 12.226], [5.89, 4.426, 8.651], [10.462, 2.546, 6.364], [2.137, 4.033, 8.356], [7.879, 7.685, 6.141], [2.533, 1.617, 13.869], [8.198, 4.75, 6.45], [9.816, 9.944, 7.454], [5.176, 10.099, 6.813], [4.969, 8.501, 7.035], [7.59, 0.715, 6.346], [6.56, 10.364, 10.278], [7.149, 6.34, 9.991], [8.616, 7.689, 7.579], [6.94, 1.258, 11.002], [0.677, 3.922, 14.636], [3.253, 6.86, 13.926], [2.608, 6.528, 8.71], [7.865, 3.691, 10.303], [9.007, 10.452, 6.13], [3.539, 0.964, 14.968], [6.688, 3.746, 13.589], [8.254, 2.218, 10.88], [3.258, 8.519, 14.185], [3.49, 7.952, 6.59], [6.743, 7.482, 11.068], [9.879, 6.814, 12.433], [9.325, 1.322, 10.001], [5.726, 9.669, 15.851], [8.546, 9.016, 5.378], [2.058, 2.98, 14.831], [6.987, 0.029, 8.73], [0.841, 7.789, 7.234], [8.214, 6.169, 5.608], [1.482, 3.083, 6.003], [5.11, 7.652, 11.073], [7.189, 9.702, 15.042], [6.249, 7.796, 6.297], [5.566, 3.624, 7.252], [2.329, 5.186, 9.598], [7.222, 7.514, 17.85], [1.09, 2.314, 10.561], [2.477, 4.132, 6.771], [10.492, 2.224, 7.947], [9.006, 2.245, 12.306], [7.303, 9.0, 10.801], [2.72, 8.759, 10.176], [7.426, 6.901, 12.422], [5.664, 2.043, 7.565], [4.088, 3.887, 6.624], [4.992, 8.235, 8.624], [1.176, 9.338, 10.172], [6.736, 4.058, 6.204], [3.451, 4.569, 10.509], [9.41, 3.754, 6.02], [3.496, 0.608, 21.445], [10.138, 9.195, 16.72], [2.084, 5.865, 21.93], [0.369, 4.692, 16.032], [2.32, 9.43, 19.778], [8.705, 2.366, 23.41], [8.707, 9.362, 23.411], [2.641, 4.195, 17.539], [0.969, 0.615, 21.645], [6.22, 4.116, 21.645], [0.647, 9.366, 23.457], [8.912, 4.383, 19.464], [10.001, 0.614, 23.037], [9.864, 9.236, 18.737], [4.522, 5.81, 18.678], [2.085, 9.365, 21.93], [7.764, 2.343, 16.199], [8.706, 5.866, 23.412], [7.606, 5.873, 19.876], [6.532, 2.598, 17.813], [7.878, 2.527, 19.494], [7.537, 9.284, 19.761], [8.049, 4.424, 17.533], [4.826, 9.46, 19.391], [6.147, 9.223, 17.909], [3.558, 4.075, 19.379], [8.748, 7.609, 21.453], [3.455, 9.363, 23.403], [8.749, 0.61, 21.454], [0.646, 2.366, 23.458], [9.62, 2.753, 16.761], [9.966, 2.811, 14.742], [0.978, 5.613, 17.887], [6.221, 0.617, 21.645], [3.495, 4.112, 21.447], [0.967, 4.115, 21.642], [4.748, 7.615, 23.032], [1.911, 7.328, 17.831], [7.336, 9.366, 21.938], [2.083, 2.366, 21.93], [1.448, 9.492, 15.841], [5.894, 2.365, 23.458], [5.048, 3.457, 16.614], [9.684, 7.153, 17.13], [10.128, 6.037, 19.384], [4.748, 0.614, 23.03], [10.001, 4.114, 23.036], [7.923, 6.16, 16.475], [2.24, 5.723, 19.795], [0.97, 7.614, 21.644], [6.222, 7.616, 21.647], [3.498, 9.578, 15.932], [4.748, 4.115, 23.031], [5.895, 5.864, 23.459], [6.08, 5.965, 15.786], [8.756, 7.597, 19.282], [9.936, 8.395, 14.37], [7.335, 2.366, 21.937], [3.453, 2.363, 23.4], [3.455, 5.866, 23.402], [0.648, 5.864, 23.457], [10.0, 7.614, 23.036], [4.542, 6.21, 13.292], [3.344, 7.661, 19.148], [3.497, 7.611, 21.445], [2.396, 2.327, 19.826], [3.385, 0.623, 17.407], [8.746, 4.113, 21.454], [7.336, 5.866, 21.939], [5.895, 9.367, 23.458], [3.508, 0.569, 19.406], [7.451, 8.293, 14.288], [4.341, 5.568, 16.66], [7.877, 2.346, 14.051], [6.797, 0.651, 18.089], [8.658, 0.417, 19.166], [4.855, 2.477, 19.064], [6.356, 5.596, 13.742], [4.942, 10.159, 10.379], [0.197, 1.2, 12.052], [3.229, 2.051, 12.556], [0.742, 4.642, 13.206], [10.458, 3.672, 18.398], [1.167, 9.07, 13.65], [1.208, 0.708, 13.685], [7.346, 0.451, 14.091], [9.92, 0.928, 17.418], [2.943, 6.124, 15.334], [3.375, 2.46, 16.498], [2.954, 2.809, 10.907], [8.218, 9.606, 16.336]]}, "run_times": ["melt and quench of 2 cells with the learned potential PET-MAD, 64 runs (163 atoms): 2,967 to 6,470 s each on 4 vCPUs (AMD EPYC, Intel Xeon).", "r²SCAN relaxation, 128 runs (163 atoms): 99 to 826 s each on 16 vCPUs (AMD EPYC, Intel Xeon).", "HSE06 single point, 4 runs (163 atoms): 669 to 952 s each on 16 vCPUs (Intel Xeon)."]}